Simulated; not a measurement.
{"formula": "CsYP2Se4S3", "space_group": "C2", "property": "spin–orbit splittings at the band edges", "method": {"name": "r²SCAN with spin–orbit coupling", "program": "dft", "known_error": "In our tests on 11 semiconductors with no atom heavier than tellurium, r²SCAN's split-off energies were typically 5% under the measured ones (in Carrier and Wei, arXiv:cond-mat/0403409), while its gaps are usually too narrow, and its spin splittings have had only one test against measurement (Sakano et al., arXiv:1205.3005)."}, "notes": ["The bands, and so the gap, were made self-consistent with spin–orbit coupling, with no atom moved.", "Coordinates of k are in the reciprocal axes of the conventional cell.", "The remaining notes are on the crystal's structure and ground state.", "The gap in r²SCAN+rVV10 is typically 20 to 30% too narrow, by our tests."], "values": {"r²SCAN_gap_without_the_coupling_eV": 1.88, "r²SCAN_gap_with_the_coupling_eV": 1.87, "valence_top_at": "near k = (0.33, 0, −0.29)", "conduction_bottom_at": "near k = (0.04, 0, −0.09)", "valence_spin_splitting_meV": 61, "conduction_spin_splitting_meV": 5, "conduction_spin_splitting_coefficient_α_eV_Å": 0.18}, "structure": {"cell": {"a": 9.246, "b": 10.364, "c": 6.723, "beta": 101.22}, "sites": [["Cs", "2a", 0, 0, 0], ["Y", "2b", 0, 0.6009, 0.5], ["P", "4c", 0.1878, 0.2529, 0.5935], ["Se", "4c", 0.166, 0.6319, 0.1887], ["Se", "4c", 0.2213, 0.7828, 0.6785], ["S", "2b", 0, 0.1284, 0.5], ["S", "4c", 0.1315, 0.4063, 0.7475]], "relaxed_in": "r²SCAN+rVV10", "starting_structure": "a calculated one from the Open Quantum Materials Database"}, "ground_state": {"method": "r²SCAN+rVV10", "program": "dft", "energy_above_hull_meV_per_atom": 41, "magnetic_order": "none"}, "notes_on_the_results": {"notes": ["Without the coupling, neither edge is a threefold level that lies clear of the other bands, so no split-off energy is given.", "Spins at the valence edge: the band's two branches lie 61 meV apart, with their spins roughly along [1 0 3]. The edge is a valley away from the k-points at which time reversal makes them meet, so it has no linear coefficient.", "Spins at the conduction edge: the band's two branches lie 4.8 meV apart. The edge lies 0.088 Å⁻¹ from Γ, where time reversal makes them meet, and under 1 meV lower than the band there. Near Γ they part by 2αk, with a linear coefficient α of 0.18 eV Å along [3 0 2] and next to nothing across it. The edge was found in a direction in which α is under 0.05 eV Å. The spins keep mostly to one axis, roughly along [1 0 −2]. Their component along it makes up 100% of their squared length, with each direction of k weighted by its splitting squared. Rashba's pattern makes up 47% of the spins' squared length, with the same weights."]}, "run_times": {"this_property": ["r²SCAN single point, 2 runs (11 atoms): 17 s (36 k-points) and 36 s (128 k-points) on 4 vCPUs (Intel Xeon).", "r²SCAN single point with band energies (11 atoms, 36 k-points, bands at 86 k-points): 26 s on 16 vCPUs (Intel Xeon).", "r²SCAN single point with band energies (11 atoms, 36 k-points, bands at 16 k-points): 21 s on 4 vCPUs (Intel Xeon).", "r²SCAN+SOC single point with band energies (11 atoms, 36 k-points, with a search for the band edges over many further k-points): 48 s on 16 vCPUs (Intel Xeon).", "Together these used 25 vCPU-minutes."]}}